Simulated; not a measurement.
{"formula": "Sb", "space_group": "R-3m", "property": "sound speeds, the Debye temperature, and rough estimates of the thermal conductivity", "method": {"name": "Christoffel's equation for sound, starting from the crystal as relaxed in r²SCAN+rVV10", "program": "dft", "run_in": "r²SCAN+rVV10", "by_quantity": ["Debye temperature, longitudinal speed of sound, transverse speed of sound: r²SCAN+rVV10, from the elastic constants"], "in_general": "The elastic constants, from strained cells in the ground state's own method, give the speeds and the Debye temperature. Cahill's model gives the conductivity of a glass, and Slack's formula a rough one for the crystal, with no scattering calculated and the anharmonicity guessed from Poisson's ratio. In our test on 51 measured crystals, with r²SCAN's elastic constants, Slack's was typically off by a factor of 2.6, either way. The ground state's own program gives the stresses. Our own scripts fit the elastic constants to them, and apply the published formulas."}, "values": {"longitudinal_sound_speed_of_a_polycrystal_in_km/s": 3.45, "shear_sound_speed_of_a_polycrystal_in_km/s": 2.09, "Debye_mean_of_the_sound_speeds_in_km/s": 2.18, "highest_sound_speed_in_any_direction_in_km/s": 4.44, "lowest_sound_speed_in_any_direction_in_km/s": 1.54, "acoustic_impedance_of_a_polycrystal_in_MRayl": 22.8, "Debye_temperature_from_the_elastic_constants_in_K": 208, "least_lattice_thermal_conductivity_at_300_K_by_Cahill's_model_in_W/(m_K)": 0.42, "lattice_thermal_conductivity_at_300_K_by_Slack's_formula_in_W/(m_K)": null}, "structure": {"cell": {"a": 4.328, "c": 11.342}, "sites": [["Sb", "6c", 0, 0, 0.2333]], "relaxed_in": "r²SCAN+rVV10", "starting_structure": "a measured one from the Crystallography Open Database"}, "notes_on_the_results": {"notes": ["Sound, from the elastic constants by the DFT code's r²SCAN+rVV10: in a polycrystal 3.45 km/s lengthwise and 2.09 in shear, from a bulk modulus of 40.1 GPa, a shear modulus of 28.9 GPa and a density of 6.59 g/cm³. Its acoustic impedance is 22.8 MRayl.", "The three waves' speeds in km/s are 3.97, 3.06 and 1.54 along a; 2.54, 2.41 and 2.41 along c. Over all directions they range from 1.54 to 4.44.", "Debye temperature: 208 K, from a mean speed of 2.18 km/s, which is over the single crystal's directions and weights the slowest waves most.", "Cahill's model gives 0.42 W/(m K) at 300 K for the conductivity that its lattice would have as a glass, which is roughly the least that it could have.", "In r²SCAN+rVV10 it is a metal, whose electrons carry and scatter heat, so Slack's estimate is left out."]}, "run_times": {"this_calculation": ["r²SCAN+rVV10 relaxation in a fixed cell for the elastic constants, 4 runs (2 atoms, 19×19×19 k-mesh): from 36 s to 37 s (both of those: 5 steps) on 16 vCPUs (AMD EPYC), summing to 2.5 min."]}}